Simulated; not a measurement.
{"formula": "Sr4RhBr5", "space_group": "C2/m", "property": "effective masses", "method": {"name": "r²SCAN+rVV10 without spin–orbit coupling or phonons, as the bare bands' conductivity masses, averaged over each edge's carriers at 300 K", "program": "The DFT code and BoltzTraP2 26.3.1", "known_error": "We have no test on the edges of a gap that may lie between d levels, whose masses depend strongly on the functional."}, "notes": ["A carrier's mass is the harmonic mean over directions.", "The distance to the next band is the least at one k-point, among the states within 0.1 eV of the edge.", "Values are capped at 50 mₑ. A heavier mass is only rough, and the interpolation's noise can make it far too light.", "Coordinates of k are in the reciprocal axes of the conventional cell.", "The remaining notes are on the crystal's structure and ground state.", "In our tests on compounds of Rh, Ir, Pd, Pt or Au with oxygen or a halogen, the gap in r²SCAN+rVV10 was typically 30 to 50% narrower than HSE06's, which may itself be too wide."], "values": {"electron_mass_mₑ": 0.56, "electron_masses_by_direction_mₑ": {"along b": 0.21, "at 3° from c": 2.2, "at 3° from the normal to the bc plane": 9.3}, "electron_density_of_states_mass_mₑ": 1.8, "effective_density_of_conduction_states_at_300_K_per_cm3": 6e+19, "conduction_bottom_at": "zone-boundary point k = (0.5, 0.5, −0.5)", "distance_to_the_next_conduction_band_eV": 0.61, "hole_mass_mₑ": 0.87, "hole_masses_by_direction_mₑ": {"along b": 0.3, "along c": 11, "normal to the bc plane": "over 50"}, "hole_density_of_states_mass_mₑ": 3.3, "effective_density_of_valence_states_at_300_K_per_cm3": 1.5e+20, "valence_top_at": "zone-boundary point k = (0.5, 0.5, −0.5)", "distance_to_the_next_valence_band_eV": 0.28}, "structure": {"cell": {"a": 19.03, "b": 4.383, "c": 8.576, "beta": 107.55}, "sites": [["Sr", "4i", 0.1621, 0, 0.1113], ["Sr", "4i", 0.4971, 0, 0.7608], ["Rh", "2a", 0, 0, 0], ["Br", "2c", 0, 0, 0.5], ["Br", "4i", 0.3315, 0, 0.1436], ["Br", "4i", 0.3291, 0, 0.6417]], "relaxed_in": "r²SCAN+rVV10", "starting_structure": "a calculated one from the Alexandria database"}, "ground_state": {"method": "r²SCAN+rVV10", "program": "dft", "energy_above_hull_meV_per_atom": 68, "magnetic_order": "none"}, "notes_on_the_results": {"notes": ["Holes, whose edge lies at the zone-boundary point k = (0.5, 0.5, −0.5): 0.30 mₑ along b, 11.3 along c and 210 normal to the bc plane, with a harmonic mean of 0.87. Their density-of-states mass, with all bands and valleys, is 3.27 mₑ. At the edge's own wavevector, the next band lies 0.36 eV lower. Among the states within 0.1 eV of the edge, that vertical distance falls to about 0.28 eV."]}, "run_times": {"this_property": ["r²SCAN+rVV10 single point with band energies, 6 runs (10 atoms, 36 k-points): from 8 s (bands at 50 k-points) to 17 s (bands at 268 k-points) on 16 vCPUs, summing to 80 s.", "r²SCAN+rVV10 single point with band energies (10 atoms, 36 k-points, bands at 1 k-point): 25 s on 4 vCPUs (Intel Xeon).", "BoltzTraP2, band interpolation and Boltzmann transport (10 atoms, 4 bands, 798 irreducible k-points): 18 s on 4 vCPUs (AMD EPYC).", "Together these used 24 vCPU-minutes."]}}